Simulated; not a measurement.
{"conductor": "Al3Sc (L12)", "boundary": "Σ11 (113)[1-10] symmetric tilt boundary", "disorientation_deg": 50.5, "guest": "Si in place of Al", "series": ["The resistance that guests add to the Σ11 (113)[1-10] symmetric tilt boundary of Al3Sc (L12)", "The resistance that Si adds to conductors' grain boundaries"], "method": "Landauer transmission at zero bias between two semi-infinite perfect crystals, from plane-wave PAW DFT in our DFT code, in r²SCAN, PBEsol and LAK (the meta-GGA of Lebeda, Aschebrock and Kümmel), all on one structure. The junction's potential comes from a slab of 156 atoms, with about 15 Å or more of each crystal, k-points that span 38 Å or more, a Gaussian smearing of 0.1 eV and no search for lower electronic states. Each crystal's potential comes from a bulk run of its own. The plane waves fade out smoothly around 330 eV in r²SCAN, 300 eV in PBEsol and 570 eV in LAK. The conductance per area, G, is averaged over the electrons' energies at 300 K, with the atoms at rest, and is summed over 591 inequivalent k-points in r²SCAN, which the program refined. With G₁ and G₂ the perfect crystals' ballistic conductances, the specific resistance is 1/G − (1/G₁ + 1/G₂)/2, a formula that takes the arriving electrons' directions to be randomised. 1 fΩ m² is 10⁻¹⁵ Ω m². Those sizes and methods are of the cell with 1.81 guests per nm². The clean boundary has the same cutoffs, in its own repeat.", "structure_found_by": "The clean boundary is flat, ordered and at 0 K. 1,468 trials on interatomic potentials, ranked by the learned potential PET-MAD, proposed its forms, at the crystal's own composition. r²SCAN relaxed the best in a periodic bicrystal, whose boundaries are about 14 Å apart, and this is the lowest that ended soundly, or the simplest that ties with it. It was then set between two perfect crystals at r²SCAN's lattice, which were held at the offset of that bicrystal's grains, and r²SCAN relaxed the 19 Å between them again, in a slab with about 7 Å or more of each. At 0.9 guests per nm², a learned potential proposed the guest's sites, r²SCAN relaxed 8 of them, and the lowest sound one was taken. Each denser cell starts from that site in a smaller repeat, with no new search, so it needn't be the lowest form at its coverage, and whether it would form wasn't calculated. Every cell was relaxed as a bicrystal with guests at one of its two boundaries, whose grains could part and slide, and then between perfect crystals as the clean one was. The guests are an ordered array, and not a random one. The dilute guest had no moment over 0.1 μB, so no cell has spin.", "tests": "On 15 ordered grain boundaries in 11 conductors, 25 Å of each crystal in the slab changed the resistance by at most 0.5%. Relaxing a region about 10 Å thicker around each of those boundaries changed its resistance by at most 2%. As a second code, SIESTA with TBtrans repeated 200 of our smaller ordered boundaries in PBEsol, on the same structures and by the same formula. Of those, 95 had a guest, and 183 were drawn at random. It gave no result on 2 more. Our DFT code's whole resistance differed from SIESTA's by a median 1.3%, and by at most 20%. In seven null tests, in which the guest was the host's own atom in a shaken supercell, the resistance came within 1.5% of the clean boundary's, and our margin for a real change is twice that. Without the refined run, what the guests add in the main method moved by a median 0.2% of the clean boundary's resistance, and by at most 3%, in 51 cells of 19 cases. A null test at copper's coherent twin was then 3.6% off, so without that run the margin is 7% at a boundary that reflects under a tenth.", "lab_check": "We found no usable measurement of what a known amount of an impurity adds to a boundary's resistance. On elemental metals' clean boundaries this method missed its lab check, as in earlier studies, since real polycrystals resisted up to several times as much.", "the_dilute_site": {"about": "In r²SCAN, PBEsol and RPBE, on r²SCAN's structures, scaled to each method's lattice, at a fixed length and at 0 K. A negative energy favours the boundary over the guest's lowest such site in the bulk. In 20 tests, twice the area moved such an energy by about 0.04 eV on average (3 to 6% of the mean size), and by 0.2 eV at most. The lab check above isn't of these energies.", "sort": "in place of Al", "distance_from_the_boundary's_plane_A": 1.49, "segregation_energy_eV": {"r²SCAN": -0.31, "PBEsol": -0.28, "RPBE": -0.29}}, "by_coverage": [{"guests_per_nm2": 0.9, "guests'_spacing_along_their_rows_and_between_those_A": [10.0, 11.1], "doubts": ["Some of these results are doubtful; see the notes after them."], "results": {"r²SCAN": {"specific_resistance_fOhm_m2": 1.72, "conductance_per_fOhm_m2": 0.2881, "perfect_crystal's_ballistic_conductance_per_fOhm_m2": 0.572, "percent_of_channels_reflected": 49.6, "program's_estimate_of_the_k_sum's_error_in_the_conductance_percent": 0.7}, "PBEsol": {"specific_resistance_fOhm_m2": 1.7, "conductance_per_fOhm_m2": 0.2908, "perfect_crystal's_ballistic_conductance_per_fOhm_m2": 0.575, "percent_of_channels_reflected": 49.4, "program's_estimate_of_the_k_sum's_error_in_the_conductance_percent": 0.7}, "LAK": {"specific_resistance_fOhm_m2": 1.76, "conductance_per_fOhm_m2": 0.2848, "perfect_crystal's_ballistic_conductance_per_fOhm_m2": 0.571, "percent_of_channels_reflected": 50.1, "program's_estimate_of_the_k_sum's_error_in_the_conductance_percent": 0.7}}, "clean_boundary's_specific_resistance_fOhm_m2": {"r²SCAN": 1.74, "PBEsol": 1.71, "LAK": 1.78}, "added_resistance_fOhm_m2": {"r²SCAN": -0.02, "PBEsol": -0.02, "LAK": -0.02}, "added_as_percent_of_the_clean": {"r²SCAN": -1, "PBEsol": -1, "LAK": -1}, "agreement": "The change is within our margin of 3% in every method.", "in_r²SCAN": {"guest's_neighbours_within_1.25_times_its_shortest_bonds_A": {"Al": [2.79, 2.83, 2.83, 2.83, 2.83, 3.05, 3.05], "Sc": [2.8, 2.8, 2.8, 2.85]}, "widening_over_the_clean_boundary_A": -0.01, "grains'_slide_from_the_start_A": 0.02, "largest_change_in_a_distance_under_3.5_A_from_the_start_A": 0.01, "guest's_Bader_charge_e": -1.69}, "notes_on_the_results": {"doubts": ["In r²SCAN and PBEsol and LAK this cell or the clean one lacks the second, refined self-consistent run, so their difference is less sure."]}}, {"guests_per_nm2": 1.81, "guests'_spacing_along_their_rows_and_between_those_A": [5.8, 9.6], "doubts": ["Some of these results are doubtful; see the notes after them."], "results": {"r²SCAN": {"specific_resistance_fOhm_m2": 1.73, "conductance_per_fOhm_m2": 0.2877, "perfect_crystal's_ballistic_conductance_per_fOhm_m2": 0.572, "percent_of_channels_reflected": 49.7, "program's_estimate_of_the_k_sum's_error_in_the_conductance_percent": 0.8}, "PBEsol": {"specific_resistance_fOhm_m2": 1.71, "conductance_per_fOhm_m2": 0.2903, "perfect_crystal's_ballistic_conductance_per_fOhm_m2": 0.575, "percent_of_channels_reflected": 49.5, "program's_estimate_of_the_k_sum's_error_in_the_conductance_percent": 0.8}, "LAK": {"specific_resistance_fOhm_m2": 1.76, "conductance_per_fOhm_m2": 0.2845, "perfect_crystal's_ballistic_conductance_per_fOhm_m2": 0.571, "percent_of_channels_reflected": 50.2, "program's_estimate_of_the_k_sum's_error_in_the_conductance_percent": 0.8}}, "clean_boundary's_specific_resistance_fOhm_m2": {"r²SCAN": 1.74, "PBEsol": 1.71, "LAK": 1.78}, "added_resistance_fOhm_m2": {"r²SCAN": -0.01, "PBEsol": -0.01, "LAK": -0.01}, "added_as_percent_of_the_clean": {"r²SCAN": -1, "PBEsol": 0, "LAK": -1}, "agreement": "The change is within our margin of 3% in every method.", "in_r²SCAN": {"guest's_neighbours_within_1.25_times_its_shortest_bonds_A": {"Al": [2.78, 2.84, 2.84, 2.84, 2.84, 3.02, 3.02], "Sc": [2.8, 2.84, 2.89, 2.89]}, "widening_over_the_clean_boundary_A": -0.01, "grains'_slide_from_the_start_A": 0.06, "largest_change_in_a_distance_under_3.5_A_from_the_start_A": 0.06, "guest's_Bader_charge_e": -1.63}, "notes_on_the_results": {"doubts": ["In r²SCAN and PBEsol and LAK this cell or the clean one lacks the second, refined self-consistent run, so their difference is less sure."]}}], "the_boundary": {"about": "In r²SCAN, for the clean boundary in the periodic bicrystal. A bond joins unlike atoms within 3.61 Å. An atom is disturbed if its neighbours lie, as a root mean square, over a tenth of the shortest bond from their places in either grain.", "lattice_constants_A": [4.087, 4.087, 4.087], "energy_J_m2": 0.538, "excess_volume_A3_per_A2": 0.29, "repeat's_area_A2": 55.4, "the_boundary's_plane_is": "a mirror", "disturbed_atoms_per_nm2": 21.7, "net_bonds_missing_per_nm2": 7.2, "shortest_distances_A": {"bicrystal": {"Al–Al": 2.71, "Al–Sc": 2.82, "Sc–Sc": 2.94}, "bulk": {"Al–Al": 2.89, "Al–Sc": 2.89, "Sc–Sc": 4.09}}}, "structure_at_1.81_guests_per_nm2": {"guest's_place_among_the_atoms_between_counted_from_0": 24, "repeat_in_the_plane_A": [[5.7793, 0.0, 0.0], [2.8897, 9.584, 0.0]], "lower_crystal": {"fills_the_heights_below_A": 4.455, "vectors_A": [[5.7793, 0.0, 0.0], [2.8897, 9.584, 0.0], [2.8897, 2.6138, 1.2322]], "atoms_A": [["Sc", 4.335, -1.302, 6.303], ["Al", 2.89, -0.867, 8.768], ["Al", 5.78, -0.867, 8.768], ["Al", 4.335, 1.311, 7.536]]}, "atoms_between_A": [["Al", 2.889, 0.869, 5.072], ["Al", 5.781, 0.869, 5.072], ["Al", 7.225, 5.664, 5.081], ["Sc", 4.335, 5.662, 5.08], ["Al", 5.783, 3.486, 6.309], ["Al", 2.888, 3.486, 6.309], ["Al", 4.335, 8.273, 6.31], ["Sc", 7.225, 8.276, 6.311], ["Al", 4.335, 1.308, 7.527], ["Al", 5.78, 6.098, 7.546], ["Al", 2.891, 6.098, 7.546], ["Sc", 1.446, 1.302, 7.535], ["Al", 2.889, 8.71, 8.783], ["Al", 5.781, 8.71, 8.783], ["Al", 1.446, 3.911, 8.795], ["Sc", 4.335, 3.921, 8.795], ["Al", 5.781, 1.744, 9.977], ["Al", 2.89, 1.744, 9.977], ["Sc", 7.225, 6.521, 10.006], ["Al", 4.335, 6.544, 10.034], ["Sc", 4.335, 9.214, 11.255], ["Al", 5.786, 4.372, 11.262], ["Al", 2.884, 4.372, 11.262], ["Al", 7.225, 9.105, 11.281], ["Si", 1.446, 2.191, 12.377], ["Sc", 4.335, 2.161, 12.378], ["Al", 2.896, 6.987, 12.482], ["Al", 5.775, 6.987, 12.481], ["Sc", 1.446, 4.651, 13.79], ["Al", 4.336, 4.826, 13.835], ["Al", 2.91, 9.552, 13.845], ["Al", 5.761, 9.552, 13.845], ["Al", 1.446, 2.109, 15.156], ["Al", 5.771, 6.941, 15.183], ["Al", 2.901, 6.941, 15.183], ["Sc", 4.336, 2.116, 15.331], ["Al", 2.875, 4.324, 16.367], ["Al", 5.797, 4.324, 16.367], ["Al", 7.226, 9.049, 16.391], ["Sc", 4.336, 9.117, 16.427], ["Al", 4.336, 6.466, 17.624], ["Sc", 7.226, 6.466, 17.655], ["Al", 2.882, 1.673, 17.681], ["Al", 5.79, 1.673, 17.681], ["Sc", 4.336, 3.855, 18.859], ["Al", 1.446, 3.85, 18.867], ["Al", 2.889, 8.642, 18.89], ["Al", 5.783, 8.642, 18.89], ["Al", 5.78, 6.03, 20.115], ["Al", 2.893, 6.03, 20.115], ["Sc", 1.446, 1.236, 20.132], ["Al", 4.336, 1.242, 20.133], ["Al", 5.783, 3.422, 21.353], ["Al", 2.889, 3.422, 21.353], ["Al", 4.336, 8.207, 21.355], ["Sc", 7.226, 8.209, 21.357], ["Al", 2.891, 0.806, 22.592], ["Al", 5.781, 0.806, 22.592], ["Al", 7.226, 5.598, 22.583], ["Sc", 4.336, 5.598, 22.583]], "upper_crystal": {"fills_the_heights_above_A": 23.209, "vectors_A": [[-5.7793, 0.0, 0.0], [-2.8897, -9.584, 0.0], [-2.8897, -2.6138, 1.2322]], "atoms_A": [["Sc", 4.336, 3.861, 18.897], ["Al", 5.781, 3.426, 21.361], ["Al", 2.891, 3.426, 21.361], ["Al", 4.336, 1.247, 20.129]]}}, "run_times": ["r²SCAN relaxation between two leads, in our DFT code (108 atoms): 16 s on one H200.", "r²SCAN relaxation of a bicrystal and its third vector, in our DFT code, 4 runs (88 to 176 atoms): 26 to 347 s each on 32 vCPUs (AMD EPYC, AMD EPYC 9755, Intel Xeon).", "r²SCAN relaxation between two leads, in our DFT code, 2 runs (108 to 216 atoms): 162 to 251 s each on 32 vCPUs (AMD EPYC 9755).", "r²SCAN transmission in our DFT code (312 atoms): 287 s on one H100.", "PBEsol transmission in our DFT code (312 atoms): 231 s on one H100.", "LAK transmission in our DFT code (312 atoms): 515 s on one H100.", "r²SCAN transmission in our DFT code, 2 runs (156 atoms): 894 to 5,049 s each on 32 vCPUs (Intel Xeon).", "PBEsol transmission in our DFT code, 2 runs (156 atoms): 1,204 to 1,244 s each on 32 vCPUs (Intel Xeon).", "LAK transmission in our DFT code, 2 runs (156 atoms): 2,196 to 3,641 s each on 32 vCPUs (AMD EPYC 9755, Intel Xeon)."]}